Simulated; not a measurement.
{"what": "Modifying a surface, as before an etch: OH replaced by Cl, on hydroxylated monoclinic HfO₂(-111), with 2.3 terminal OH and 2.3 bridging OH per nm²", "coverage": "1 exchange in the cell, which is 0.8 per nm², or 1/3 for each (1×1) cell of the unreconstructed face", "series": "The coverage changes, through 1, 2, 4 and 6 in the cell.", "method": "Plane-wave PAW DFT in our DFT code, with a smooth cutoff centred on 570 eV, a Γ-centred 2×2 mesh, a dipole correction, and Gaussian smearing of 0.02 eV, extrapolated to zero. Slabs and gases were relaxed in r²SCAN+rVV10. RPBE, rev-vdW-DF2 and HSE06 are single points on the r²SCAN+rVV10 structures and lattice, and of those only rev-vdW-DF2 has dispersion. The cell keeps the untreated lattice, so a modified layer can be strained. Energies have no zero-point, thermal or spin–orbit terms, and none is a barrier. Each slab's energy had a search for lower electronic states, spin-polarised ones included (a lighter one in HSE06). Each gas is the lowest of a few shapes, in each functional's own lowest spin, which needn't be the measured ground state.", "starting_surface": "Hf₃₆H₁₂O₇₈, over 131.0 Å². The slab was cut from the bulk crystal, with 3 trilayers, of which the lowest is held. Water was split on it, at places that were sought with the learned potential PET-MAD and ranked in r²SCAN+rVV10. Its back has the same ending, which is held too. A terminal OH can lean over to bridge two Hf at almost no change of energy, so an adsorbate can move it. On the like face of ZrO₂ every OH is bridging.", "search": "Basin hopping with short anneals, on the learned potentials PET-MAD-XS and PET-MAD-S (1.6), which have no spin, tried 4,982 structures, with the added atoms on the surface, in its bonds and beneath it. The lowest structures on like materials and with other added elements were also tried here, first on a learned potential. The surface's own atoms could move, but none was added or lost beyond the exchange, which fixes only the net composition. A structure didn't count if a molecule had come off (but for a hydride that hydrogen bonds hold), if two like added atoms had bonded, if one lay among the held atoms, or if it stood over 6 Å above the starting top. DFT calculated 16 of them and relaxed 16, with PET-MAD-S choosing the optimiser's steps. The lowest in this cell needn't be the real surface's form, nor one that it can reach.", "known_errors": "This surface's values haven't been checked against measurements. On elemental metals, r²SCAN+rVV10 overbound 14 measured adatoms by a mean 12% of their bonds (0.41 eV), and RPBE erred by 5%. Against nine measured enthalpies of reactions among main-group gases, the bare electronic energies were off by a mean 2% (0.16 eV) in r²SCAN+rVV10, 8% in RPBE, 5% in rev-vdW-DF2 and 2% in HSE06. Against four of tungsten's fluorides, which also lack spin–orbit coupling, r²SCAN+rVV10 overbound by a mean 7% (0.9 eV). Removal energies haven't been checked against measurements, and aren't etch rates. They can jump by several eV between coverages, with how well the hole heals. Of about 1,600 whose remaining atoms another calculation also reached, a fifth were over 10% lower with the rest in its lowest known form. RPBE's removal energies can be far below the others'. In one test each on Si, TiN and HfO₂, relaxing the slabs in RPBE at its own volume raised them by 1, 5 and 19% (up to 0.65 eV), which closed under a fifth of that difference. A second search, twice as hard and from another seed, ended over 0.05 eV a cell above or below the first in 3 of 78 plain overlayers, and in 33 of 76 rebuilt layers. Those 33 differed by a median 3% of the mean reaction energy (0.04 eV), and four by over 10%. On the same structures and one k-point, VASP differed from our DFT code by a mean 0.7% in both 173 reaction energies (0.01 eV) and 100 removal energies (0.03 eV).", "lowest_structure_in_r²SCAN+rVV10": "The added atoms lie on the surface, and break none of its back bonds.", "reaction_energies_eV (negative is downhill)": [{"reaction": "OH(surface) + HCl(g) → Cl(surface) + H₂O(g)", "mean_from_the_starting_surface": {"r²SCAN+rVV10": -0.56, "RPBE": -0.24, "rev-vdW-DF2": -0.44, "HSE06": -0.41}, "methods_on_its_sign": "they agree"}, {"reaction": "OH(surface) + 1/2 Cl₂(g) → Cl(surface) + 1/2 O₂(g) + 1/2 H₂(g)", "mean_from_the_starting_surface": {"r²SCAN+rVV10": 0.96, "RPBE": 1.21, "rev-vdW-DF2": 1.12, "HSE06": 1.23}, "methods_on_its_sign": "they agree"}], "the_modified_layer": {"about": "All in r²SCAN+rVV10, as means over each group. For the surface's own atoms, two numbers are the values before and after the modification. Bonds are judged by distance. A back bond joins two of the starting surface's atoms, other than H and terminal groups, and counts as broken once it's 25% longer or another atom has gone into it. ICOHP (more negative for a stronger covalent bond, and not a bond energy) and the bond order ICOBI come from our DFT code's own, still provisional projection, and compare only between bonds of the same elements. Bader's charges are left out where their basins are in doubt. Löwdin's depend on the projection, and show only trends.", "added_atoms": [{"atoms": "1 Cl, bonded to 1 Hf", "height_over_those_Å": 2.3, "Bader_charge_e": -0.75, "Löwdin_charge_e": -0.45, "Cl–Hf": {"length_Å": 2.575, "ICOHP_eV": -3.6, "ICOBI": 0.55}}], "lowest_and_highest_added_atom_over_the_starting_top_Å": [-0.27, -0.27], "mean_distance_to_the_nearest_like_added_atom_Å": {"Cl": 11.87}, "the_surface's_atoms": [{"atoms": "1 Hf, bonded to 1 Cl of the added atoms", "rise_Å": -0.1, "Bader_charge_e": [2.72, 2.68], "change_of_Löwdin_charge_e": -0.06, "back_bonds_an_atom": {"before": 6.0, "kept": 6.0}, "kept_back_bonds": {"to": "O", "length_Å": [2.174, 2.147], "ICOHP_eV": [-4.13, -4.37], "ICOBI": [0.488, 0.534]}}], "broken_back_bonds_in_the_cell": 0}, "levels_eV": {"about": "The edges are the highest filled and lowest empty levels on the mesh, from the vacuum over the top face. The whole slab's are often states of its untreated back. They are a thin slab's, which may be surface states, and aren't the bulk's ionisation energy or electron affinity.", "edges": {"r²SCAN+rVV10": {"before": {"whole_slab": [-7.01, -2.14]}, "after": {"whole_slab": [-6.71, -1.93]}}, "HSE06": {"before": {"whole_slab": [-7.74, -1.76]}, "after": {"whole_slab": [-7.35, -1.53]}}}, "rise_of_the_vacuum_level_over_the_held_atoms'_potential": {"r²SCAN+rVV10": -0.21, "RPBE": -0.19, "rev-vdW-DF2": -0.19, "HSE06": -0.24}}, "other_structures": {"others_that_r²SCAN+rVV10_relaxed_to_within_0.01_to_0.2_eV_a_cell": 6}, "structure": {"about": "Relaxed in r²SCAN+rVV10, in Cartesian Å, and without its 81 deepest atoms.", "cell": [[11.87, 0.0, 0.0], [-4.945, 11.033, 0.0], [0.0, 0.0, 31.0]], "added": ["Cl 8.00 3.11 13.02"], "others": ["H 6.57 5.55 12.86", "H 2.57 7.50 12.85", "H 1.86 0.13 12.85", "H 1.54 10.47 12.75", "H 0.91 3.10 12.71", "O 3.02 6.75 12.44", "O -2.64 10.42 12.43", "O 1.03 9.89 12.17", "O 0.40 2.51 12.15", "O 6.63 6.20 12.15", "O 3.27 1.72 11.54", "O 3.93 9.11 11.54", "O -2.28 5.35 11.49", "O 9.70 1.53 11.30", "O 0.21 5.10 11.25", "O 6.40 8.81 11.23", "Hf -0.70 10.82 11.21", "Hf 4.93 7.18 11.20", "O -1.47 8.81 11.19", "O 4.14 5.13 11.19", "O 5.73 1.42 11.19", "Hf -1.26 3.49 11.13", "Hf 5.20 10.59 10.80", "Hf -1.04 6.87 10.80", "Hf 4.54 3.19 10.76", "Hf -3.54 9.37 10.75", "Hf 2.12 5.71 10.73", "O 0.93 7.49 10.72", "Hf 7.64 2.01 10.71", "O 0.25 0.15 10.69", "O 6.49 3.80 10.53", "Hf 7.75 5.41 10.49", "Hf 2.15 9.10 10.45", "Hf 1.52 1.73 10.44", "O -3.20 7.36 10.10", "O 8.02 0.03 10.08", "O 2.41 3.68 10.08", "O 8.90 3.57 9.88", "O 3.32 7.29 9.83", "O -2.30 10.95 9.83", "O 6.04 6.46 9.62", "O 0.41 10.09 9.62", "O -0.22 2.77 9.59"]}, "run_times": ["r²SCAN+rVV10 relaxation of the starting surface in our DFT code, with other functionals' single points (126 atoms): 916 s on 16 vCPUs (AMD EPYC).", "r²SCAN+rVV10 relaxations of a gas in our DFT code, with other functionals' single points, 5 runs (2 to 3 atoms): 29 to 800 s each on 8 vCPUs (AMD EPYC).", "r²SCAN+rVV10 relaxations with the treatment undone, in our DFT code (126 atoms): 364 s on 16 vCPUs (AMD EPYC).", "HSE06 single points in our DFT code, from r²SCAN+rVV10's states (126 atoms): 82 s on one H100.", "basin hopping on the learned potentials PET-MAD-XS and PET-MAD-S (1.6), 2 runs (125 atoms): 1,325 to 1,847 s each on 16 vCPUs (AMD EPYC).", "r²SCAN+rVV10 relaxations of a coverage's candidates in our DFT code, with other functionals' single points (125 atoms): 3,996 s on 16 vCPUs (AMD EPYC).", "relaxations with a learned potential, and not DFT, 2 runs (125 atoms): 2 s each on one shared H100.", "a look for atoms to remove, on the learned potential PET-MAD-S (1.6): 1 s on 16 vCPUs (AMD EPYC).", "HSE06 single points in our DFT code, from r²SCAN+rVV10's states (125 atoms): 74 s on one H200."]}